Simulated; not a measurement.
{"formula": "BaPu2F8", "space_group": "P-1", "property": "magnetic ordering temperature, exchange couplings and magnons", "method": {"name": "r²SCAN+U (U = 1 eV on Pu) fit to collinear orders' energies, with a classical Monte Carlo", "program": "The DFT code and UppASD 6.0.2", "known_error": "Our tests had too few crystals with such spins to give its error."}, "notes": ["These values belong to the calculated collinear order, which may well not be the real one, and another order would have others.", "The couplings are from the energies of collinear orders, with the relaxed crystal held. 18 runs were made, in cells of up to 22 atoms. The k-meshes have 30 to 60 points.", "The Curie–Weiss temperature is much rougher than an ordering temperature, and can have the wrong sign where couplings compete.", "With the same couplings, quantum spins S would have mean-field and Curie–Weiss temperatures (S + 1)/S times as large as these classical ones.", "With a U the couplings and magnons may still be too strong. Classical spins order too low, which can hide that in the temperature.", "The remaining notes are on the crystal's structure and ground state.", "An order of f orbitals can distort a crystal far more here than it really does.", "With spin–orbit coupling a gap in r²SCAN+U is usually too narrow, so it needn't be nearer the real one than the gap without.", "r²SCAN+U can choose the wrong magnetic order, or give one to a crystal that really has none."], "caution": "The crystal's structure or ground state is in some doubt; see the notes after the results.", "structure": {"cell": {"a": 4.172, "b": 6.22, "c": 7.05, "alpha": 65.81, "beta": 76.81, "gamma": 88.64}, "sites": [["Ba", "1a", 0, 0, 0], ["Pu", "2i", 0.3954, 0.3316, 0.3347], ["F", "2i", 0.056, 0.762, 0.7643], ["F", "2i", 0.1777, 0.424, 0.6384], ["F", "2i", 0.4249, 0.9274, 0.3534], ["F", "2i", 0.4657, 0.6942, 0.0362]], "relaxed_in": "r²SCAN+U (U = 1 eV on Pu)", "starting_structure": "a calculated one from the Alexandria database"}, "values": {"neel_temperature_K": null}, "ground_state": {"method": "r²SCAN+U", "program": "dft", "energy_above_hull_meV_per_atom": 26, "magnetic_order": "antiferromagnetic"}, "notes_on_the_results": {"notes": ["Because of the f moments of Pu, none of the figures below is given as a value.", "They are fitted to E = −Σ J e·e over pairs of unit vectors, so a positive J favours parallel spins. There are 7 couplings, out to 5.8 Å, which take in those of longer bonds. Of the couplings, 1 is too small to tell from none, and taken as none. The fit misses the energies by 0.02 meV per spin, where those energies span 1.8 meV per spin. The spins are Pu 5.0 μB, by the orders' net moments. Spin–orbit coupling is left out, and the functional describes the f moments of Pu badly, so what follows may be far from the truth.", "The chief couplings in meV, each with the first atom's number of such neighbours and how their spins lie: Pu–Pu −0.45 (1 at 3.95 Å, opposed), −0.27 (1 at 4.01 Å, opposed), +0.49 (2 at 4.18 Å, parallel), −0.07 (1 at 4.18 Å, opposed), +0.03 (1 at 4.57 Å, opposed), +0.03 (1 at 5.80 Å, opposed).", "All of one atom's couplings add up to: Pu +1.72 meV. In such a sum each counts as positive where it favours this order. In the model, parallel spins lie 0.73 meV per spin above this order, with the structure held.", "In the model this order is stable against every small turn, so no spiral, canting or other order lies lower.", "In a classical Monte Carlo (UppASD) it orders at 3.6 K, against 6.6 K in mean field. The Curie–Weiss temperature is +0.97 K for these classical spins.", "Magnons, by UppASD's linear spin-wave theory without anisotropy: their band is 1.1 meV wide, and long waves travel at 0.21 km/s in the fastest direction and 0.06 in the slowest.", "The remaining notes are on the crystal's structure and ground state.", "The crystal's relaxation moved far from the starting structure.", "The crystal's relaxation began in space group C2/m with 11 atoms in the primitive cell, and didn't keep that symmetry.", "The ground state's moments on plutonium are the spins alone, without the orbital moments that spin–orbit coupling brings. The real moments on plutonium, and their order, may be quite different, or they may vanish."]}, "run_times": {"this_property": ["r²SCAN+U single point, 2 runs (11 atoms, 60 k-points, spin-polarised): 83 s to 1.9 min each on 4 vCPUs (Intel Xeon).", "r²SCAN+U single point, 16 runs (22 atoms, spin-polarised): from 17 s (30 k-points) to 50 s (40 k-points) on 16 vCPUs, summing to 8.3 min.", "UppASD, classical Heisenberg Monte Carlo temperature scan with the model's ground state and spin waves (2 spins and 7 couplings per cell, supercells of some thousands of spins): 20 s on 16 vCPUs (AMD EPYC).", "Together these used 2.5 vCPU-hours."]}}